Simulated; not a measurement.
{"formula": "Rb3Mn2Cl2F5", "space_group": "I4/mmm", "property": "band gap", "method": {"name": "HSE06, without phonons or spin–orbit coupling", "program": "dft"}, "notes": ["Whether the gap is direct is judged in the zone of the magnetic cell, which is twice as large as the crystal's primitive cell and folds its bands.", "Excitations within a partly filled d shell can absorb light far below this gap.", "The remaining notes are on the crystal's structure and ground state.", "r²SCAN+U can choose the wrong magnetic order, or give one to a crystal that really has none."], "structure": {"cell": {"a": 4.378, "c": 24.155}, "sites": [["Rb", "2a", 0, 0, 0], ["Rb", "4e", 0, 0, 0.1691], ["Mn", "4e", 0, 0, 0.4137], ["Cl", "4e", 0, 0, 0.3091], ["F", "2b", 0, 0, 0.5], ["F", "8g", 0, 0.5, 0.0843]], "relaxed_in": "r²SCAN+U (U = 1.7 eV on Mn)", "starting_structure": "a calculated one from the Alexandria database"}, "values": {"band_gap_eV": 5.6, "gap_type": "indirect", "least_direct_gap_eV": 5.72, "sizes_of_the_largest_moments_within_atomic_spheres_μB": {"Mn": 4.23}}, "ground_state": {"method": "r²SCAN+U", "program": "dft", "energy_above_hull_meV_per_atom": 16, "band_gap_eV": 4.7, "magnetic_order": "antiferromagnetic"}, "notes_on_the_results": {"on_the_method": {"known_error": "We have no test on such salts of divalent manganese, and in our tests on ten ionic halides without moments, to which it gave 4 to 6 eV, HSE06 was 1.1 to 2.6 eV narrower than the measured band gap."}}, "run_times": {"this_property": ["HSE06 single point with band energies (24 atoms, 15 k-points, bands at 6 k-points, spin-polarised): 38 s on 16 vCPUs (AMD EPYC)."]}}